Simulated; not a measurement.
{"subject": "A step of wet etching: the Al–As bond of AlCl₂(H₂O)–AsH₂, attacked in water by Br₂, as an oxidant, with 3 further water molecules", "context": "The cluster is a free molecule that stands for one site of AlAs, with no lattice to hold it. A metal starts with at most four neighbours here, fewer than it has in many solids, and so may react far more easily than its film. Its levels include its uptake of water, which is taken to be fast, so they aren't like for like with a nonmetal's. It can take up only the case's own few waters, which it shares with any second metal, so it may still have too few. The etchant is met in bromine water, and HBr with an oxidant. Clusters and etchants are crossed systematically, so this needn't be a workable etch, and one step's rate isn't a film's etch rate.", "cluster_smiles": "[OH2]->[Al:1]([Cl])([Cl])[AsH2:2]", "etchant_smiles": "[Br:3][Br:4]", "numbered_atoms": "1 is the centre, 2 leaves it, and 3 or an atom like it attacks, and parts from 4. Protons on N, O, S and halogens are free to move, so the names are of the starting forms.", "total_charge": 0, "method": {"search": "A learned potential (OrbMol-v2), with a correction for the solvent that we fitted to DFT, searched at random for the complexes, intermediates and saddles, with protons passing directly or by way of the other molecules. It kept only paths on which the named etchant breaks the named bond, though a water may bind the centre too, and which leave the cluster's other bonds whole. So an attack by another of the molecules, on another bond or on a capping group may be faster. Most of that search ran on a quicker network that we taught to copy the potential, which then refined the lowest. A second search tried more of the waters on each metal, and other ways of sharing them and their protons, at the minima and saddles of the likelier paths, and a third did so again at those that then seemed to decide the barrier. DFT converged those that seemed clearly lower, and ωB97M-V chose among them. B3LYP-D4 binds each of a metal's ligands about 10 kJ/mol more weakly than ωB97M-V. That, and its liking for H₃O⁺, were then allowed for in choosing those forms, the paths and the side wells. All structures are closed shells, so no path by way of radicals, or of the solid's own electrons and holes, was searched.", "structures_and_vibrations": "B3LYP-D4 in PySCF, in a C-PCM continuum of water with SMD's radii (but at least 2 Å for metals), then converged the lowest candidates, followed each saddle downhill to both its ends by relaxations in short steps, and gave the vibrations, by differences of its forces. Its basis is def2-SVP on H to F, and def2-TZVP on heavier atoms without the main groups' f functions, with diffuse functions on N, chalcogens and halogens. Every structure, vibration and energy here is from DFT or beyond. ", "energies": "Final energies are single points by PySCF, in the def2-TZVPD basis with density fitting, in SMD's continuum of water at 25 °C, with SMD18's radii for Br and I and at least 2 Å for each metal. Elements past Kr have def2's scalar-relativistic core potentials, and there is no other relativity, no spin–orbit coupling and no counterpoise correction. The second continuum is C-PCM, with 1.2 times the van der Waals radii (1.32 Å for H, and at least 2.4 Å for metals) and no surface tensions. The values in a vacuum are on the same structures. There most ions with two or more negative charges don't bind their last electrons, which only the basis holds in. CCSD(T) is a composite estimate of its basis limit in a vacuum, with ωB97M-V's solvation energy added: Hartree–Fock in quadruple zeta, MP2's correlation extrapolated from triple and quadruple zeta (both by PySCF), and Psi4's DLPNO-CCSD(T) less its local MP2 in triple zeta, with its normal cut-offs, but for a tight one on pairs and looser ones on triples. The bases are jun-cc-pV(n+d)Z for H, B to F and Al to Cl, cc-pwCVnZ for the d block, and aug-cc-pwCVnZ less its highest diffuse shell for the heavier p block, with core potentials from Cu on. The d block's outer cores and the heavier p block's d shells are correlated, and other cores are frozen. On 14 small reactions of ours, the local approximation was 0.014 eV (0.6% of their mean size) from canonical CCSD(T) on average, and at most 0.04 eV (3%), and bound every complex a little too weakly.", "charges_and_bond_orders": "Charges, Wiberg's bond orders (both in intrinsic atomic orbitals) and frontier levels are ωB97M-V's in SMD. Atoms are numbered by their lines in that point's own structure, and angles are in degrees.", "free_energies": "A free energy adds to each method's energy the zero-point and thermal terms of a rigid rotor and harmonic oscillator, with Grimme's free-rotor entropy for soft modes, at 1 mol/L. Each state is the lowest arrangement that was found for it, with no symmetry number or entropy of conformers, so values are for one bond. Changes of conformer and of hydrogen bonds, the moves of protons away from an intermediate's centre or within the reactants' and products' complexes, and a metal's uptake of water are all taken to be fast.", "barriers_and_rates": "The barrier is the largest rise in free energy along the path, from the separate reactants, their complex, or any intermediate that is reached before that rise's top. B3LYP-D4, with estimated thermal terms, judges which minima off the path are so reached. But where such a minimum seemed deep enough to raise the barrier, and its way in lay within about 30 kJ/mol of that top, ωB97M-V at 25 °C settles it for all methods. Every method's barrier is along the path that is lowest by ωB97M-V, which needn't be its own lowest. Rates are Eyring's, with no tunnelling or recrossing. The continuum is that of pure water at 25 °C at every temperature, which is a rough stand-in for a hot or concentrated bath, and its own entropy is counted in the energy. Bringing molecules together costs a gas's entropy here, so a barrier from the separate reactants probably grows too fast with temperature, by roughly 15 kJ/mol in 100 K, and these rates give no reliable activation energy."}, "known_errors": "These calculations missed their check against measurements, in every method. On 31 measured rates of molecules in water, ωB97M-V's barriers are 13 kJ/mol (17%) off on average, which is over a hundredfold in rate. It orders 49 of 53 clearly different pairs of molecules' rates rightly, but its differences are about as far off as the measured ones are large. Against 19 etch rates of Si, Ge and their compounds, each taken as one site's barrier, it's 27 kJ/mol (30%) off, and orders only 16 of 21 clear pairs rightly, so it doesn't predict selectivities. Its 22 activation energies are 30 kJ/mol (51%) too low on average. No molecule tested an oxidation, fluoride's attack on Si, or any bond of Si or Ge but Si–O, and nothing tested HfO₂, ZrO₂, a low-k film or any III–V compound but AlN. For metals, ωB97M-V's barriers are 15 kJ/mol (29%) too low on average for eight exchanges on dissolved Al and Ga. Against nine etch rates of metals' oxides they are 44 (54%) too low, and order only 8 of 14 clear pairs rightly. The products' complex is the lowest oxidised form that was found, which may lie further steps beyond the last saddle. In our own tests, three new searches in place of the one, with an earlier and less thorough way of following them up, moved 102 barriers by 4 kJ/mol (6%) on average, 13 of them by over 10, and by at most 26. Converging and vibrating the structures again in a triple-zeta basis on every atom moved 21 smaller cases' barriers by 1.2 kJ/mol (1.4%) on average, and by at most 4. The forces leave out the grid's response. Adding it, on a finer grid, moved 34 structures' free energies by 0.3 kJ/mol on average (0.4% of a typical barrier), and by at most 3.", "separate_reactants": {"about": "The zero of every level is the cluster alone at 1 mol/L, and the etchant together with its waters at 1 mol/L, each in the continuum. Its metal has taken up no more water there, so the other levels include any that it then binds.", "cluster": {"centre": "Al2", "centre's_charge": 0.99, "centre's_neighbours": [{"atoms": "Al2–As5", "group": "AsH₂, which leaves", "length_ang": 2.432, "bond_order": 0.9, "charge": -0.24}, {"atoms": "Al2–O1", "group": "OH₂", "length_ang": 1.892, "bond_order": 0.38, "charge": -0.7, "hydrogen_bonds_accepted": 0, "angle_from_the_leaving_atom": 106}, {"atoms": "Al2–Cl3", "group": "Cl", "length_ang": 2.174, "bond_order": 0.79, "charge": -0.47, "hydrogen_bonds_accepted": 0, "angle_from_the_leaving_atom": 114}, {"atoms": "Al2–Cl4", "group": "Cl", "length_ang": 2.169, "bond_order": 0.79, "charge": -0.47, "hydrogen_bonds_accepted": 0, "angle_from_the_leaving_atom": 120}], "highest_filled_eV": -8.731, "lowest_empty_eV": 0.503}, "etchant_with_its_waters": {"molecules": "Br₂ + 3 H₂O", "highest_filled_eV": -10.141}}, "mechanism": "oxidation in several steps", "lowest_path_found": [{"point": "the reactants' complex", "molecules": "AlAsH₄OCl₂ + Br₂ + 3 H₂O", "free_energy_at_25_C_kJ_per_mol": {"ωB97M-V": -0.4, "PBE0-D3(BJ)": -13.6, "r²SCAN-D4": -11.6, "LC-ωPBE-D3(BJ)": -5.8, "ωB97M-V in C-PCM": -6.9}, "energy_without_thermal_terms_by_ωB97M-V_kJ_per_mol": -62.2, "centre": "Al2", "centre's_charge": 0.98, "centre's_neighbours": [{"atoms": "Al2–As5", "group": "AsH₂, which leaves", "length_ang": 2.433, "bond_order": 0.88, "charge": -0.23}, {"atoms": "Al2–O1", "group": "OH₂", "length_ang": 1.814, "bond_order": 0.46, "charge": -0.77, "hydrogen_bonds_accepted": 0, "angle_from_the_leaving_atom": 109}, {"atoms": "Al2–Cl3", "group": "Cl", "length_ang": 2.22, "bond_order": 0.7, "charge": -0.45, "hydrogen_bonds_accepted": 0, "angle_from_the_leaving_atom": 111}, {"atoms": "Al2–Cl4", "group": "Cl", "length_ang": 2.172, "bond_order": 0.79, "charge": -0.47, "hydrogen_bonds_accepted": 0, "angle_from_the_leaving_atom": 119}]}, {"point": "held point 1", "what": "No lower saddle was found for this part, in which As5–Br7 forms and Br6–Br7 breaks. In its place this is the structure relaxed with Al2–Br7 held apart, from which DFT falls to this part's other end when it's let go. But that descent doesn't close the held bond, and stops with those atoms still 4.00 Å apart.", "force_left_on_that_bond_eV_per_ang": 0.08, "free_energy_at_25_C_kJ_per_mol": {"ωB97M-V": 7.9, "PBE0-D3(BJ)": -12.5, "r²SCAN-D4": -14.2, "LC-ωPBE-D3(BJ)": 5.3, "ωB97M-V in C-PCM": 5.1}, "energy_without_thermal_terms_by_ωB97M-V_kJ_per_mol": -46.0, "centre": "Al2", "centre's_charge": 0.98, "centre's_neighbours": [{"atoms": "Al2–As5", "group": "AsH₂, which leaves", "length_ang": 2.459, "bond_order": 0.86, "charge": -0.17}, {"atoms": "Al2–O1", "group": "OH₂", "length_ang": 1.814, "bond_order": 0.46, "charge": -0.77, "hydrogen_bonds_accepted": 0, "angle_from_the_leaving_atom": 107}, {"atoms": "Al2–Cl3", "group": "Cl", "length_ang": 2.189, "bond_order": 0.75, "charge": -0.46, "hydrogen_bonds_accepted": 1, "angle_from_the_leaving_atom": 110}, {"atoms": "Al2–Cl4", "group": "Cl", "length_ang": 2.171, "bond_order": 0.79, "charge": -0.47, "hydrogen_bonds_accepted": 0, "angle_from_the_leaving_atom": 119}, {"atoms": "Al2–Br7", "group": "Br(Br)", "length_ang": 4.407, "bond_order": 0, "charge": 0.03, "hydrogen_bonds_accepted": 0, "angle_from_the_leaving_atom": 53}]}, {"point": "intermediate 1", "what": "an intermediate with the bond whole, and no new group other than water on the metal, after the oxidant has split", "molecules": "AlAsH₈O₃BrCl₂⁺ + Br⁻ + H₂O", "free_energy_at_25_C_kJ_per_mol": {"ωB97M-V": -251.5, "PBE0-D3(BJ)": -245.0, "r²SCAN-D4": -250.0, "LC-ωPBE-D3(BJ)": -256.2, "ωB97M-V in C-PCM": -253.7}, "energy_without_thermal_terms_by_ωB97M-V_kJ_per_mol": -331.5, "centre": "Al2", "centre's_charge": 1.13, "centre's_neighbours": [{"atoms": "Al2–As5", "group": "AsH₂(Br), which leaves", "length_ang": 2.847, "bond_order": 0.33, "charge": 0.44}, {"atoms": "Al2–O1", "group": "OH₂", "length_ang": 1.953, "bond_order": 0.34, "charge": -0.7, "hydrogen_bonds_accepted": 0, "angle_from_the_leaving_atom": 84}, {"atoms": "Al2–Cl3", "group": "Cl", "length_ang": 2.261, "bond_order": 0.65, "charge": -0.5, "hydrogen_bonds_accepted": 0, "angle_from_the_leaving_atom": 78}, {"atoms": "Al2–Cl4", "group": "Cl", "length_ang": 2.237, "bond_order": 0.69, "charge": -0.51, "hydrogen_bonds_accepted": 0, "angle_from_the_leaving_atom": 89}, {"atoms": "Al2–O8", "group": "OH₂", "length_ang": 1.906, "bond_order": 0.37, "charge": -0.7, "hydrogen_bonds_accepted": 0, "angle_from_the_leaving_atom": 174}, {"atoms": "Al2–O9", "group": "OH₂", "length_ang": 1.891, "bond_order": 0.38, "charge": -0.73, "hydrogen_bonds_accepted": 0, "angle_from_the_leaving_atom": 88}]}, {"point": "saddle 1", "what": "Between the two ends of its descents, Al2–As5 breaks.", "unstable_mode_per_cm": "31i", "that_mode_mostly_changes": ["Al2–As5"], "free_energy_at_25_C_kJ_per_mol": {"ωB97M-V": -249.0, "PBE0-D3(BJ)": -240.3, "r²SCAN-D4": -247.3, "LC-ωPBE-D3(BJ)": -247.9, "ωB97M-V in C-PCM": -248.5}, "energy_without_thermal_terms_by_ωB97M-V_kJ_per_mol": -325.5, "centre": "Al2", "centre's_charge": 1.19, "centre's_neighbours": [{"atoms": "Al2–As5", "group": "AsH₂(Br), which leaves", "length_ang": 3.199, "bond_order": 0.18, "charge": 0.39}, {"atoms": "Al2–O1", "group": "OH₂", "length_ang": 1.948, "bond_order": 0.35, "charge": -0.7, "hydrogen_bonds_accepted": 0, "angle_from_the_leaving_atom": 82}, {"atoms": "Al2–Cl3", "group": "Cl", "length_ang": 2.236, "bond_order": 0.69, "charge": -0.47, "hydrogen_bonds_accepted": 0, "angle_from_the_leaving_atom": 68}, {"atoms": "Al2–Cl4", "group": "Cl", "length_ang": 2.236, "bond_order": 0.71, "charge": -0.51, "hydrogen_bonds_accepted": 0, "angle_from_the_leaving_atom": 90}, {"atoms": "Al2–O8", "group": "OH₂", "length_ang": 1.869, "bond_order": 0.4, "charge": -0.7, "hydrogen_bonds_accepted": 0, "angle_from_the_leaving_atom": 170}, {"atoms": "Al2–O9", "group": "OH₂", "length_ang": 1.881, "bond_order": 0.4, "charge": -0.73, "hydrogen_bonds_accepted": 0, "angle_from_the_leaving_atom": 84}]}, {"point": "the products' complex", "molecules": "AlH₈O₄Cl₂⁺ + AsH₂Br₂⁻", "free_energy_at_25_C_kJ_per_mol": {"ωB97M-V": -293.4, "PBE0-D3(BJ)": -280.0, "r²SCAN-D4": -292.1, "LC-ωPBE-D3(BJ)": -287.4, "ωB97M-V in C-PCM": -297.3}, "energy_without_thermal_terms_by_ωB97M-V_kJ_per_mol": -373.7, "centre": "Al2", "centre's_charge": 1.22, "centre's_neighbours": [{"atoms": "Al2–As5", "group": "AsH₂(Br)(Br), which leaves", "length_ang": 4.657, "bond_order": 0, "charge": 0.34}, {"atoms": "Al2–O1", "group": "OH₂", "length_ang": 1.957, "bond_order": 0.34, "charge": -0.7, "hydrogen_bonds_accepted": 0}, {"atoms": "Al2–Cl3", "group": "Cl", "length_ang": 2.257, "bond_order": 0.67, "charge": -0.54, "hydrogen_bonds_accepted": 0}, {"atoms": "Al2–Cl4", "group": "Cl", "length_ang": 2.269, "bond_order": 0.66, "charge": -0.54, "hydrogen_bonds_accepted": 0}, {"atoms": "Al2–O8", "group": "OH₂", "length_ang": 1.96, "bond_order": 0.33, "charge": -0.69, "hydrogen_bonds_accepted": 0}, {"atoms": "Al2–O9", "group": "OH₂", "length_ang": 1.95, "bond_order": 0.35, "charge": -0.68, "hydrogen_bonds_accepted": 0}, {"atoms": "Al2–O10", "group": "OH₂", "length_ang": 1.958, "bond_order": 0.34, "charge": -0.7, "hydrogen_bonds_accepted": 0}]}], "barrier": {"at_25_C_kJ_per_mol": {"ωB97M-V": 8.3, "PBE0-D3(BJ)": 4.7, "r²SCAN-D4": 2.6, "LC-ωPBE-D3(BJ)": 11.1, "ωB97M-V in C-PCM": 12.0}, "range_over_the_methods_kJ_per_mol": 9.4, "that_range_as_percent_of_ωB97M-V's_barrier": 114, "by_ωB97M-V_it_runs": "from the reactants' complex to held point 1", "its_parts_by_ωB97M-V_kJ_per_mol": {"energy_in_a_vacuum": 37.4, "the_continuum": -21.2, "zero_point_energy": -5.0, "thermal_enthalpy": -0.4, "minus_T_times_entropy": -2.5}, "the_same_rise_by_the_structures'_B3LYP-D4_kJ_per_mol": 1.0}, "rates": [{"celsius": 25, "barrier_by_ωB97M-V_kJ_per_mol": 8.3, "log10_of_the_rate_per_second_with_1_mol_per_L_of_etchant": {"ωB97M-V": 11.3, "PBE0-D3(BJ)": 12.0, "r²SCAN-D4": 12.3, "LC-ωPBE-D3(BJ)": 10.8, "ωB97M-V in C-PCM": 10.7}}, {"celsius": 80, "barrier_by_ωB97M-V_kJ_per_mol": 18.5, "log10_of_the_rate_per_second_with_1_mol_per_L_of_etchant": {"ωB97M-V": 10.1, "PBE0-D3(BJ)": 12.2, "r²SCAN-D4": 12.5, "LC-ωPBE-D3(BJ)": 10.5, "ωB97M-V in C-PCM": 10.5}}], "net_reaction": {"about": "That bond's reaction with the neutral reagent, between separate molecules in the continuum with no explicit water, each at 1 mol/L but for water, which is pure. The path's own products may differ from these, as by taking up water. Against eight measured equilibria, ωB97M-V's net reactions are 28 kJ/mol (109%) too favourable for the four in which HF replaces a borate's OH, and 6 (47%) off on average for the rest.", "smiles": "BrBr + [OH2]->[Al]([Cl])([Cl])[AsH2] >> [AsH2]Br + [OH2]->[Al]([Cl])([Cl])[Br]", "free_energy_at_25_C_kJ_per_mol": {"ωB97M-V": -250.9, "PBE0-D3(BJ)": -242.1, "r²SCAN-D4": -249.0, "LC-ωPBE-D3(BJ)": -247.7, "CCSD(T)": -248.5, "ωB97M-V in C-PCM": -240.1}, "energy_without_thermal_terms_by_ωB97M-V_kJ_per_mol": -249.6}, "other_saddles_or_held_points": {"about": "These are the structures' own B3LYP-D4 energies, with no thermal terms, above the reactants' complex. None is on the paths above.", "list": [{"between": ["the products' complex", "an intermediate with the bond whole, and no new group other than water on the metal, after the oxidant has split"], "is_a_saddle": true, "energy_kJ_per_mol": -210.0, "changing_bonds_ang": ["Al–As 2.85"]}, {"between": ["the products' complex", "an intermediate with the bond whole, and no new group other than water on the metal, after the oxidant has split"], "is_a_saddle": true, "energy_kJ_per_mol": -191.1, "changing_bonds_ang": ["Al–As 2.83"]}, {"between": ["intermediate 1", "an intermediate with the bond whole, and no new group other than water on the metal, after the oxidant has split"], "is_a_saddle": true, "energy_kJ_per_mol": -183.1, "changing_bonds_ang": ["Al–O 2.98", "As–O 2.62"]}, {"between": ["intermediate 1", "an intermediate with the bond whole, and no new group other than water on the metal, after the oxidant has split"], "is_a_saddle": false, "energy_kJ_per_mol": -167.6, "changing_bonds_ang": ["As–Br 3.99"]}]}, "starts_in_the_search": 20655, "doubts": ["Some of these results are doubtful; see the notes after them."], "series": ["AlCl₂(H₂O) bound to an element of group V, in which what changes is the group that leaves", "AlCl₂(H₂O)–AsH₂ with each etchant"], "structures_ang": {"the separate cluster": ["O 1.563 0.626 0.240", "Al -0.317 0.415 0.195", "Cl -1.082 2.288 -0.600", "Cl -0.775 0.290 2.311", "As -0.726 -1.506 -1.238", "H 2.083 0.505 -0.577", "H 2.002 1.318 0.768", "H -2.233 -1.429 -0.996", "H -0.516 -2.506 -0.104"], "the reactants' complex": ["O -1.199 -0.351 -0.387", "Al -1.244 1.436 -0.079", "Cl -1.198 1.638 2.132", "Cl -3.220 2.092 -0.695", "As 0.718 2.465 -1.083", "Br 2.856 -1.720 2.664", "Br 1.036 -0.189 2.482", "O 3.081 -0.033 -1.055", "O -2.701 -1.995 0.949", "O 0.883 -1.640 -1.123", "H -0.346 -0.849 -0.674", "H -1.801 -0.990 0.119", "H 0.058 2.737 -2.430", "H 0.419 3.856 -0.537", "H 2.642 0.841 -1.006", "H 3.621 -0.083 -0.250", "H -3.633 -1.952 0.680", "H -2.703 -1.758 1.890", "H 1.020 -2.405 -0.543", "H 1.714 -1.101 -1.052"], "held point 1": ["O 0.677 -0.235 0.227", "Al -0.114 1.154 -0.630", "Cl 1.401 1.934 -2.004", "Cl -1.736 0.347 -1.827", "As -0.643 2.834 1.087", "Br -5.577 -0.007 2.800", "Br -3.495 1.060 2.196", "O 1.890 -1.077 -3.402", "O 0.200 -0.639 2.750", "O 1.411 -2.333 -1.037", "H 0.484 -0.413 1.206", "H 0.981 -1.096 -0.243", "H -1.543 1.948 1.993", "H -1.811 3.465 0.337", "H 2.794 -1.160 -3.746", "H 1.813 -0.143 -3.134", "H -0.020 0.217 3.153", "H -0.593 -1.185 2.884", "H 2.231 -2.712 -0.685", "H 1.650 -1.958 -1.925"], "intermediate 1": ["O 1.182 0.359 0.385", "Al -0.718 0.777 0.213", "Cl -0.423 2.515 1.628", "Cl -2.951 0.908 0.163", "As -0.905 -0.478 2.761", "Br 2.566 1.052 -2.442", "Br -1.264 -2.853 2.984", "O -0.415 1.670 -1.443", "O -0.807 -0.944 -0.564", "O 0.989 -1.864 -2.163", "H 1.755 0.475 -0.423", "H 1.648 0.807 1.112", "H -2.005 -0.052 3.711", "H 0.232 -0.387 3.760", "H -0.761 2.565 -1.599", "H 0.482 1.611 -1.879", "H -1.669 -1.219 -0.917", "H -0.079 -1.328 -1.171", "H 1.567 -1.096 -2.371", "H 1.575 -2.517 -1.747"], "saddle 1": ["O 1.182 0.455 0.319", "Al -0.705 0.875 0.088", "Cl -0.547 2.315 1.790", "Cl -2.934 1.008 -0.039", "As -0.931 -0.614 2.911", "Br 2.632 1.157 -2.467", "Br -1.240 -2.916 3.662", "O -0.291 1.844 -1.456", "O -0.812 -0.866 -0.617", "O 0.992 -1.753 -2.216", "H 1.419 -0.400 0.720", "H 1.797 0.595 -0.451", "H -2.040 -0.055 3.789", "H 0.166 -0.302 3.919", "H -0.681 2.709 -1.669", "H 0.605 1.774 -1.901", "H -1.678 -1.170 -0.936", "H -0.083 -1.250 -1.227", "H 1.576 -0.985 -2.404", "H 1.573 -2.421 -1.817"], "the products' complex": ["O -1.051 1.330 -0.174", "Al 0.441 0.779 -1.315", "Cl 1.926 -0.062 -2.793", "Cl 1.189 2.921 -1.295", "As 0.170 -1.565 2.700", "Br 2.238 -2.128 4.066", "Br -2.442 -1.154 1.360", "O -0.826 1.072 -2.782", "O 1.549 0.387 0.241", "O -0.311 -1.016 -1.104", "H -0.933 2.145 0.343", "H -1.538 0.683 0.400", "H -0.248 -3.025 2.664", "H -0.623 -1.253 3.957", "H -0.477 1.236 -3.674", "H -1.568 1.686 -2.646", "H 1.991 1.142 0.667", "H 1.170 -0.166 0.960", "H -0.948 -1.237 -0.379", "H 0.293 -1.772 -1.197"]}, "notes_on_the_results": {"doubts": ["The highest point of the climb is held point 1, and no saddle, so the barrier is only a rough one."]}, "run_times": ["search by a learned potential (OrbMol-v2) plus a model of solvation, 7 runs (11 to 20 atoms): 99 to 1,329 s each on 16 vCPUs (AMD EPYC, Intel Xeon).", "convergence of saddles, with the descents to their ends, by B3LYP-D4 in C-PCM water, in PySCF, 10 runs (20 atoms): 263 to 3,208 s each on 16 vCPUs (AMD EPYC, Intel Xeon).", "relaxation of the lowest candidates by B3LYP-D4 in C-PCM water, in PySCF, 7 runs (20 atoms): 448 to 1,087 s each on 16 vCPUs (AMD EPYC, Intel Xeon).", "vibrations by B3LYP-D4 in C-PCM water, in PySCF, 6 runs (20 atoms): 696 to 1,366 s each on 16 vCPUs (AMD EPYC, Intel Xeon).", "def2-TZVPD single points in PySCF, in four functionals in SMD water, and in ωB97M-V also in C-PCM and a vacuum, 12 runs (2 to 20 atoms): 29 to 1,226 s each on 4 vCPUs (AMD EPYC, Intel Xeon).", "search by a learned potential (OrbMol-v2) plus a model of solvation, 4 runs (2 to 9 atoms): 14 to 178 s each on 4 vCPUs (AMD EPYC).", "relaxation of the lowest candidates by B3LYP-D4 in C-PCM water, in PySCF, 5 runs (2 to 11 atoms): 15 to 268 s each on 4 vCPUs (AMD EPYC).", "vibrations by B3LYP-D4 in C-PCM water, in PySCF, 5 runs (2 to 11 atoms): 10 to 253 s each on 4 vCPUs (AMD EPYC)."]}